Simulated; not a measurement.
{"film": "amorphous Ga–Zn oxide (Ga:Zn = 5:1)", "defect": "two H in an oxygen vacancy", "method": "Plane-wave PAW DFT in VASP 6.6.1, with the potentials In_d, Ga_d_GW, Zn, O and H, at 450 eV, in a periodic amorphous cell of about 72 metal atoms, made self-consistent at the one k-point (¼, ¼, ¼). Each run begins with a rough one in PBEsol, which in a charged cell gives a BRMIX warning, as it starts from neutral atoms. Every run is a single point at a structure that r²SCAN relaxed in our DFT code, in a cell that a learned potential had quenched. A defect's structure is a minimum from a search about one site. It needn't be the lowest there, nor its charge the stable one. The cell has one defect for about 100 O, and a uniform background cancels any charge. Its O are matched to the perfect film's by the least movement, which also names any vacant site, and a distance from the defect is from the nearest of that site and its H. r²SCAN and LAK are meta-GGAs, and HSE06 is a screened hybrid. A quadrupole coupling, as NMR sees it, is C_Q = eQV_zz/h, where V_zz is the largest principal value in size of the electric field gradient at the nucleus, with the atoms at rest and no spin. η is that tensor's asymmetry, from 0 to 1, and near 1 the sign of C_Q means little. Q is 2.85783 for ²H, −25.58 for ¹⁷O, 772 for ¹¹⁵In, 107 for ⁷¹Ga and 122 for ⁶⁷Zn, in mb (Pyykkö, Mol. Phys. 116, 1328, 2018), the last good to 8%. The cores are frozen, so their polarisation is left out. The atoms described are any H, any hydroxyl's O, the nearest metal to any H on metal and, where electrons are trapped, the nearby metal or pair of metals whose spheres gain most s electrons in r²SCAN. Beside an H, those must also match the metals that hold the electrons in our DFT code. If that leaves no O or no metal, the most changed one is added, which is that within 4 Å whose 1s level the defect moves most, up or down. In, Ga and Zn count as bonded to O within 2.65, 2.35 and 2.5 Å, and to H within 2.45, 2.2 and 2.25, and H to O within 1.3. Sites with no such form, which can be most of them, give no value. Two sites that lead to one form count once, and a quantity is over those that have it in all its methods.", "film's_making": "The film is modelled by 8 cubic, periodic and stoichiometric cells of 174 atoms, with no surface and no hydrogen of their own. A learned potential cooled each from a melt, at 10 K/ps from 1,900 to 700 K, at no pressure. r²SCAN relaxed the cells to zero pressure, though a cube keeps a shear stress of about 1 GPa, and aged them: it put a vacancy (neutral, and +2) or a proton at each O, or a hydride beside each metal atom, relaxed, undid that and relaxed again, and kept any form that was over 0.04 eV lower with no O–O or metal–metal bond. A wider search can still find lower ones. A sputtered or ALD film isn't made so, and its structure may differ.", "known_errors": "Against PySCF's r²SCAN with all electrons in 11 small molecules, the gradients at In, Ga and Zn were on average 10 to 12% too small with the usual potentials, and 2 to 4% with semicore ones, which free the next s and p shells. With either they were about 4% too small at O, and 3% too large at H. In four cells of amorphous InGaZnO₄, semicore potentials raised In's by 10%, Ga's by 9% and Zn's by 4%. No value here is corrected for that. In five defects' cells with the usual potentials, a cutoff of 600 eV or four k-points moved an element's in r²SCAN by under 1% on average. No larger cell was tried, and no second code has repeated a film.", "lab_check": "Against seven measured couplings of Zn, Ga and O in crystalline oxides and hydroxides, r²SCAN's median miss was 20%, which misses our bar of 15%, LAK's 20% and HSE06's 18%. r²SCAN's were 20 to 26% too small at three Ga, 43% at the one Zn, and up to 17% too large at three O. With semicore potentials, which we tried afterwards, its median miss was 18%. We found none at In or H, or in a film.", "summary_of": "Quadrupole couplings", "density_g/cm³": 5.2, "cells": 8, "the size of ²H's C_Q at a hydroxyl's H at charge +2, in MHz": {"values": 8, "mean": {"r²SCAN": 0.21, "LAK": 0.209, "HSE06": 0.21}, "standard_deviation": {"r²SCAN": 0.067, "LAK": 0.069, "HSE06": 0.068}, "least": {"r²SCAN": 0.075, "LAK": 0.07, "HSE06": 0.072}, "most": {"r²SCAN": 0.275, "LAK": 0.275, "HSE06": 0.275}}, "the size of ²H's C_Q at an H on metal at charge +2, in MHz": {"values": 8, "mean": {"r²SCAN": 0.085, "LAK": 0.088, "HSE06": 0.086}, "standard_deviation": {"r²SCAN": 0.014, "LAK": 0.014, "HSE06": 0.014}, "least": {"r²SCAN": 0.068, "LAK": 0.071, "HSE06": 0.068}, "most": {"r²SCAN": 0.105, "LAK": 0.108, "HSE06": 0.108}}, "the size of ²H's C_Q at an H on metal at charge 0, in MHz": {"values": 16, "how_many_of_those_are_of_a_form_that": {"leaves a lasting rearrangement of the film": 2}, "mean": {"r²SCAN": 0.075, "LAK": 0.078, "HSE06": 0.077}, "standard_deviation": {"r²SCAN": 0.018, "LAK": 0.019, "HSE06": 0.019}, "least": {"r²SCAN": 0.036, "LAK": 0.038, "HSE06": 0.038}, "most": {"r²SCAN": 0.102, "LAK": 0.105, "HSE06": 0.105}, "mean_by_the_atom's_neighbours,_or_for_a_hydroxyl's_H_by_its_O's": {"Ga (3 values)": {"r²SCAN": 0.075, "LAK": 0.079, "HSE06": 0.076}, "Ga2 (9 values)": {"r²SCAN": 0.074, "LAK": 0.077, "HSE06": 0.076}, "GaZn (4 values)": {"r²SCAN": 0.076, "LAK": 0.079, "HSE06": 0.078}}}, "the size of ¹⁷O's C_Q at a hydroxyl's O at charge +2, in MHz": {"values": 8, "mean": {"r²SCAN": 6.2, "LAK": 6.09, "HSE06": 6.32}, "standard_deviation": {"r²SCAN": 1.42, "LAK": 1.27, "HSE06": 1.46}, "least": {"r²SCAN": 3.37, "LAK": 3.67, "HSE06": 3.41}, "most": {"r²SCAN": 8.14, "LAK": 7.86, "HSE06": 8.3}}, "the size of ¹⁷O's C_Q at the most changed O within 4 Å at charge 0, in MHz": {"values": 8, "how_many_of_those_are_of_a_form_that": {"leaves a lasting rearrangement of the film": 1}, "mean": {"r²SCAN": 5.5, "LAK": 5.17, "HSE06": 5.67}, "standard_deviation": {"r²SCAN": 0.9, "LAK": 0.83, "HSE06": 0.92}, "least": {"r²SCAN": 3.99, "LAK": 3.83, "HSE06": 4.11}, "most": {"r²SCAN": 7.15, "LAK": 6.76, "HSE06": 7.35}}, "the size of ⁷¹Ga's C_Q at the nearest metal to an H on metal at charge +2, in MHz": {"values": 8, "mean": {"r²SCAN": 19.9, "LAK": 19.9, "HSE06": 20.6}, "standard_deviation": {"r²SCAN": 7.2, "LAK": 7.2, "HSE06": 7.4}, "least": {"r²SCAN": 13.5, "LAK": 13.4, "HSE06": 13.9}, "most": {"r²SCAN": 33.6, "LAK": 33.3, "HSE06": 34.5}}, "the size of ⁷¹Ga's C_Q at the nearest metal to an H on metal at charge 0, in MHz": {"values": 16, "how_many_of_those_are_of_a_form_that": {"leaves a lasting rearrangement of the film": 2}, "mean": {"r²SCAN": 19.6, "LAK": 19.7, "HSE06": 20.2}, "standard_deviation": {"r²SCAN": 6.1, "LAK": 6.0, "HSE06": 6.2}, "least": {"r²SCAN": 9.8, "LAK": 9.9, "HSE06": 10.3}, "most": {"r²SCAN": 28.7, "LAK": 28.7, "HSE06": 29.3}, "mean_by_the_atom's_neighbours,_or_for_a_hydroxyl's_H_by_its_O's": {"3 O and 1 H (6 values)": {"r²SCAN": 20.6, "LAK": 20.6, "HSE06": 21.2}, "3 O and 2 H (3 values)": {"r²SCAN": 19.0, "LAK": 19.1, "HSE06": 19.6}, "4 O and 1 H (6 values)": {"r²SCAN": 19.2, "LAK": 19.3, "HSE06": 19.7}}}}